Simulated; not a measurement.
{"step": "Mo(N(CH3)2)* + O* → Mo(CH3NCH2)* + OH*", "face": "Mo(321)", "about": "Part of a network of reactions for the thermal atomic layer deposition of Mo on itself. The slab was cut from the crystal at rev-vdW-DF2's lattice (a = 3.149 Å), and is 8.2 Å thick, with its lowest 45% of atoms held. It has narrow (110) terraces, between close-packed steps. In rev-vdW-DF2's tests of this slab with Cl, CO and an adatom, a finer k-mesh than the energies' moved an energy of adsorption by up to 0.02 eV (0.9%), a wider cell (where the site was the same) by 0.010 eV (0.5%), and more held layers by 0.007 eV (0.4%), where the percentages are of those energies' mean size.", "method": "Plane-wave PAW DFT in our DFT code. rev-vdW-DF2 made the structures and vibrations, from starts that learned potentials proposed, and r²SCAN+rVV10, optB88-vdW and RPBE are single points on those structures. optB88-vdW is close kin to rev-vdW-DF2, so their agreement shows little, and RPBE has no dispersion, so it binds large fragments too weakly. A star marks what is adsorbed. Each fragment is alone in its cell on a clean face, where a film that grows is crowded and rough. Energies are electronic, with no zero-point energy unless they say so. The slab is Mo66, with its lowest 30 atoms held, in a cell of 1.11 nm² by 25 Å, with a dipole correction. Its k-mesh is 2×2 shifted for structures and 3×3 for energies, which are extrapolated from a Gaussian smearing of 0.2 eV. Each energy had a search for lower electronic states. rev-vdW-DF2's also tested for a magnet, and the other methods have spin only where it found one. Wavenumbers are with the slab held still, so by the reduced mass the stretch of a bond to one of its atoms is too low, by up to about half where that atom is much the lighter. Reactants and products are each at their lowest found, and apart, from runs that aren't among those timed here. Atoms count as bonded within 1.22 times the sum of their covalent radii plus 0.1 Å, and hollows of different stacking aren't told apart.", "search": "The learned potential PET-MAD began 18 scans and 40 guesses with the bonds half made, and refined the lowest, which it also tried at 24 other places. Another learned potential climbed from 32 copies of the lowest tops. DFT tried 3 of the lowest paths, and a lower one may exist. Moves between sites and conformers are taken to be faster than the step. One calculator jumped between all these structures, which is the likely cause of any warning on its trajectory's energy.", "known_errors": ["Against 15 barriers of small molecules on Ru, Rh, Ir and NiAl, derived from measurements (three are those of functionals that match molecular beams, one of them RPBE), the mean absolute error was 0.41 eV (46% of the mean size) in rev-vdW-DF2, 0.50 (55%) in r²SCAN+rVV10, 0.35 (39%) in optB88-vdW and 0.16 (18%) in RPBE. On average rev-vdW-DF2 put the 7 from the gas 0.56 eV (77%) too low, the 5 splittings on the surface 0.29 eV (31%) too low and the 3 recombinations 0.28 eV (22%) too high. In rev-vdW-DF2, 29 differences between them of over 0.2 eV (0.87 on average) were 58% off, and 86% had the right sign. So rev-vdW-DF2 missed our pass mark (0.2 eV and 25%, with differences under 50% off and 85% right in sign). RPBE met it. Trends between faces are barely tested. No measured case had a halogen, a precursor or a large ligand, or was on Mo or a silicide.", "In all 26 whole reactions that were checked against tabulated enthalpies (of metal halides, carbonyls and RuO₄), all four methods put the way from the gaseous precursor to the film too far uphill, by a mean 1.6 to 1.9 eV a molecule (47% to 57% of the mean size). Their spread doesn't show this error, and how it's shared among the steps is unknown.", "A random 162 steps were searched again on PET-MAD alone, about three times as hard and from another seed. In rev-vdW-DF2 its top was over 0.1 eV lower (about 14% of a typical barrier) in 24, and that much higher in 11. Only 10 of the lower ones were converged saddles that lead to the products, and those were at most 0.5 eV lower.", "As a test of the program alone, VASP made r²SCAN+rVV10 single points on the same structures for 1099 steps of smaller fragments without spin. Its barriers differed from our DFT code's by a mean 0.004 eV (0.6% of their mean size), and by at most 0.03."], "outcome": "The top is a saddle that was converged on DFT's forces, with a negative curvature along its mode. DFT relaxations from its two sides gave the structures before and after it. Those could stop at 0.05 eV/Å, so either may be a shelf and no true minimum.", "top_above_the_reactants_eV": {"rev-vdW-DF2": 1.23, "r²SCAN+rVV10": 1.34, "optB88-vdW": 1.28, "RPBE": 1.46, "range": "0.23 eV, 17% of their mean size (0.11 eV without RPBE)"}, "reaction_energy_eV": {"rev-vdW-DF2": 0.04, "r²SCAN+rVV10": -0.01, "optB88-vdW": 0.1, "RPBE": 0.0, "range": "0.11 eV, of values near zero (0.11 eV without RPBE)", "signs": "too near zero to tell"}, "rates": {"about": "By transition-state theory, at kT/h over the highest in free energy of the top and the two sides, with no tunnelling, diffusion or count of equivalent paths. Where two fragments meet, a constant is per site, and is to be multiplied by both coverages. The adsorbate's atoms vibrate harmonically on a rigid slab, with imaginary modes and those under 50 cm⁻¹ raised to that, which understates the entropy of what is loosely bound.", "°C": [200, 300, 400], "forward": {"rev-vdW-DF2_zero_point_change_to_the_top_eV": -0.15, "rev-vdW-DF2_prefactor_over_the_top_at_300_°C_per_s": "9.9e+11", "log10_rate_constant_per_s": {"rev-vdW-DF2": [0.5, 2.5, 4.0], "r²SCAN+rVV10": [-0.7, 1.5, 3.1], "optB88-vdW": [-0.1, 2.0, 3.5], "RPBE": [-2.0, 0.5, 2.2], "range": [2.5, 2.0, 1.8], "range_without_RPBE": [1.2, 1.0, 0.9]}}, "backward": {"rev-vdW-DF2_zero_point_change_to_the_top_eV": -0.11, "rev-vdW-DF2_prefactor_over_the_top_at_300_°C_per_s": "1.7e+12", "log10_rate_constant_per_s": {"rev-vdW-DF2": [0.8, 2.8, 4.2], "r²SCAN+rVV10": [-1.0, 1.3, 2.9], "optB88-vdW": [0.8, 2.8, 4.2], "RPBE": [-2.1, 0.4, 2.2], "range": [2.9, 2.4, 2.0], "range_without_RPBE": [1.8, 1.5, 1.3]}}}, "in_rev-vdW-DF2": {"apart": {"Mo(N(CH3)2)*": "Mo to 6 Mo; N to 1 Mo", "O*": "O to 3 Mo", "Mo(CH3NCH2)*": "Mo to 6 Mo; C to 2 Mo; N to 1 Mo", "OH*": "O to 2 Mo"}, "along_the_path": {"before": {"eV_against_the_top_on_the_structures_mesh": -0.98, "parting_C2–H4_Å": 1.1, "forming_H4–O11_Å": 2.25, "bonded": "Mo to 6 Mo; N to 1 Mo; O to 2 Mo"}, "top": {"eV_against_the_top_on_the_structures_mesh": 0.0, "parting_C2–H4_Å": 1.48, "forming_H4–O11_Å": 1.17, "bonded": "Mo to 6 Mo; N to 1 Mo; O to 2 Mo"}, "after": {"eV_against_the_top_on_the_structures_mesh": -0.6, "parting_C2–H4_Å": 2.56, "forming_H4–O11_Å": 0.98, "bonded": "Mo to 6 Mo; N to 1 Mo; O to 2 Mo"}}, "at_the_top": {"bonds_to_the_slab_Å": {"Mo1–Mo(s)": [2.54, 2.55, 2.76, 2.9, 3.02, 3.14], "N6–Mo(s)": [2.19], "O11–Mo(s)": [2.03, 2.07]}, "own_bonds_Å": {"Mo1–C2": 2.44, "Mo1–N6": 2.15, "C2–N6": 1.43, "N6–C7": 1.47, "H4–O11": 1.17}, "bader_charge_e": -1.08, "bader_charges_e": {"Mo1": 0.29, "C2": 0.02, "N6": -1.1, "C7": 0.3, "O11": -1.1}, "work_function_eV": {"clean": 4.45, "with_it": 4.2}, "d_band_centre_of_the_bonded_atoms_when_clean_eV": -0.18, "largest_move_of_a_slab_atom_Å": 0.13, "wavenumbers_cm-1": "1293i 87 111 125 158 190 193 222 273 302 310 389 492 505 578 680 893 910 1038 1078 1141 1185 1233 1283 1354 1383 1414 1419 2723 2879 2943 2966 3003", "structure_Å": "Mo1 0.00 0.00 0.79; C2 0.60 1.77 2.36; H3 1.51 1.29 1.92; H4 1.36 3.03 2.18; H5 0.33 1.46 3.38; N6 -0.48 1.99 1.46; C7 -1.71 2.38 2.17; H8 -2.56 2.32 1.49; H9 -1.89 1.72 3.04; H10 -1.61 3.42 2.53; O11 1.92 3.87 1.60; Mo(s) -1.03 0.15 -1.52; Mo(s) 1.01 -1.77 -1.43; Mo(s) 1.97 0.63 -0.70; Mo(s) -0.09 2.53 -0.63; Mo(s) -2.97 -0.67 0.01; Mo(s) -0.98 -2.47 0.05; Mo(s) 3.01 3.00 0.06; Mo(s) 0.98 4.90 0.12"}}, "run_times": ["a search for a fragment's poses with the learned potential PET-MAD (76 atoms): 389 s on 16 vCPUs (Intel Xeon).", "a search for a step's saddles with the learned potential PET-MAD (77 atoms): 928 s on 16 vCPUs (AMD EPYC).", "rev-vdW-DF2 search for a saddle and its ends in our DFT code, with the learned potential PET-MAD choosing the steps (77 atoms): 1,474 s on 16 vCPUs (Intel Xeon).", "rev-vdW-DF2 relaxation of a slab in our DFT code (66 atoms): 29 s on 16 vCPUs (AMD EPYC).", "rev-vdW-DF2 single point on a slab in our DFT code, with a search for lower electronic states, 3 runs (66 to 77 atoms): 16 to 322 s each on 16 vCPUs (AMD EPYC).", "r²SCAN+rVV10 single point on a slab in our DFT code, with a search for lower electronic states, 2 runs (66 to 77 atoms): 117 to 430 s each on 16 vCPUs (AMD EPYC, Intel Xeon).", "optB88-vdW single point on a slab in our DFT code, with a search for lower electronic states, 2 runs (66 to 77 atoms): 36 to 222 s each on 16 vCPUs (AMD EPYC, Intel Xeon).", "RPBE single point on a slab in our DFT code, with a search for lower electronic states, 2 runs (66 to 77 atoms): 34 to 73 s each on 16 vCPUs (AMD EPYC, Intel Xeon).", "searches for saddles and their ends with a learned potential, and not DFT (77 atoms): 41 s on one shared H100.", "rev-vdW-DF2 force constants of an adsorbate by finite differences in our DFT code, 2 runs (77 atoms): 1,295 to 1,401 s each on 16 vCPUs (Intel Xeon)."]}